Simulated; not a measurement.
{"formula": "Ag2ScInO4", "space_group": "P-3m1", "property": "point defect", "of": {"defect": "Ag vacancy"}, "method": {"name": "r²SCAN supercell at one k-point, searched from several starting structures in PBEsol, corrected for its size, and set against HSE06's band edges", "program": "VASP 6.6.1, with our DFT code for the band edges and the permittivity, and pydefect 0.10.1 for the correction"}, "notes": ["Charges from +1 to −1 were calculated, in a supercell of 72 atoms whose images lie 9.7 Å apart. There, at one mean-value k-point, away from Γ, VASP relaxed ten defect structures with PBEsol, and then, with r²SCAN, the best at each charge that the defect held. A relaxation stops, often at its first step in the second functional, once it is predicted to gain under 4 meV more in the first or 8 meV in the second, and that gain is counted. One that runs out of steps may have up to 50 meV left. The size correction (after Kumagai and Oba) uses a static permittivity of 7.9 to 11.8 by axis.", "The remaining notes are on the crystal's structure and ground state.", "r²SCAN puts Cu's and Ag's filled d levels too high, so such a compound's gap is typically 0.8 to 1.5 eV too narrow, and can close."], "caution": "Some of these results are doubtful; see the notes after them.", "values": {"host_band_gap_eV": 2.18, "stable_charges": [0, -1], "transition_levels": [{"charges": "0/-1", "above_valence_band_eV": 0.1, "below_conduction_band_eV": 2.08, "kind": "shallow acceptor"}], "formation_energy_with_fermi_level_at_valence_band_top_eV": {"0": 2.36, "-1": 2.46}, "formation_energy_with_fermi_level_in_mid_gap_eV": 1.37, "growth_for_these_energies": {"chemical_potentials_from_elements_at_0_K_eV": {"Ag": 0.0}, "in_equilibrium_with": ["elemental Ag", "solid AgInO₂ from the Materials Project", "solid In₂O₃ from the Materials Project"]}}, "structure": {"cell": {"a": 3.243, "c": 12.524}, "sites": [["Ag", "2d", "1/3", "2/3", 0.246], ["Sc", "1a", 0, 0, 0], ["In", "1b", 0, 0, 0.5], ["O", "2d", "1/3", "2/3", 0.0805], ["O", "2d", "1/3", "2/3", 0.4126]], "relaxed_in": "r²SCAN", "starting_structure": "a calculated one from the Open Quantum Materials Database"}, "ground_state": {"method": "r²SCAN", "program": "our DFT code", "energy_above_hull_meV_per_atom": 3, "magnetic_order": "none"}, "notes_on_the_results": {"notes": ["Aligned by the mean electrostatic potential, HSE06's valence-band top lies 0.64 eV below r²SCAN's, and its conduction-band bottom 0.29 eV above r²SCAN's, whose gap is 1.26 eV with the supercell's settings. Unless it is said below, a deep level stays put while those edges move, so its depth changes by that edge's shift.", "The level (0/−1) is shallow: no deeper state of its hole was found by a search that began in PBEsol, and a hydrogen-like model with a calculated band mass of 0.78 free-electron masses binds it by roughly 0.1 eV.", "At a charge of −1, its 2 nearest O (at first 2.08 Å away) move about 0.05 Å outwards.", "By these energies the crystal can't form from O₂ at 1000 K and 1 bar (−1.10 eV for O), so, of the growths that its competing phases allow, the one that needs the least of that gas is taken, whether or not it is the best. These energies put the crystal 3 meV per atom above its competing phases of other formulas, which is within the functional's error, so it is taken as level with them, which narrows the chemical potentials' range or fixes them.", "With the Fermi level at the valence-band top, the formation energy is 3.96 eV at a charge of +1. By these runs that charge is never stable, and in a larger cell the defect may not keep it."], "on_the_method": {"known_error": "This sort of defect wasn't checked systematically, but donors' levels deeper than 0.1 eV were 0.4 eV from measured ones on average, and anion vacancies' 0.6 eV; formation energies were 0.5 eV off for Schottky and Frenkel pairs, nearly all in halides, and a like calculation of neutral oxygen vacancies was 0.8 eV off."}}, "run_times": {"this_property": ["Our DFT code, r²SCAN single point (8 atoms, 98 k-points): 7 s on 4 vCPUs (Intel Xeon).", "Our DFT code, HSE06 single point with band energies (8 atoms, 225 k-points, bands at 2 k-points): 63 s on 16 vCPUs (AMD EPYC).", "Our DFT code, r²SCAN single point with band energies (8 atoms, 225 k-points, bands at 4 k-points): 7 s on 4 vCPUs (Intel Xeon).", "Our DFT code, r²SCAN DFPT Γ-point phonons, permittivity and Born charges with their ground state (8 atoms, 225 k-points, further k-points of its own for the field's response): 25 s on 16 vCPUs (AMD EPYC).", "pydefect, finite-size charge corrections, 14 runs: 2 to 3 s each on 4 vCPUs (Intel Xeon), summing to 32 s.", "Its runs, timed or not, include those on the perfect crystal, and any on an element, but not those behind its hull of competing phases."]}}